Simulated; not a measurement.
{"title": "Diffusion of Li through CsCl-type RuSi, by Ru vacancies", "series": ["Guests in CsCl-type RuSi, on the Ru site", "Li in silicides, on a metal's site"], "method": "Plane-wave PAW DFT in our DFT code, in a neutral periodic cell of the ideal crystal, of fixed size, at 0 K, with no zero-point energy or spin–orbit coupling. The learned potential PET-OMat-S 1.0 proposed starting structures, and gives none of the values. r²SCAN relaxed them with quicker settings: a 2×2×2 k-mesh, a smearing of 0.2 eV, coarser grids, larger cores for a host's late metals, and plane waves that fade out around 390 eV. r²SCAN's energies are single points at those structures, on a 6×6×6 mesh (interpolated from a coarser one) with that cutoff at 450 eV and a search for lower electronic and magnetic states, and are extrapolated from a smearing of 0.1 eV to none. PBEsol, RPBE and optB86b-vdW gave single points on the coarse mesh, with spin only where r²SCAN has moments and with those structures stretched to each one's own lattice, and take r²SCAN's correction for the mesh.", "search": "The potential found 8 forms and tried 29 paths between them. r²SCAN then made 8 relaxations, screened the saddles that could matter by single points, and made 5 climbing-image elastic bands, from bent starts. No saddle's vibrations were calculated. The search allows one vacancy, within 5.3 Å of the guest, and at most one host atom on a wrong site, so it leaves out clusters of vacancies. This is diffusion through the perfect lattice, while in a real film grain boundaries are often much faster.", "definitions": "The migration barrier is the highest saddle of the lowest path found on which the guest can travel without end, over the defect's lowest form. The pair has to travel as a whole, so the vacancy must also get round the guest, or leave it and come back. A binding energy is positive where the two attract. The activation energies are the highest saddle over the lone guest on its site, with and without the cost of making the vacancy, and hold at low temperature while few guests are paired. But where a vacancy costs less than the binding energy, most guests on these sites are paired in equilibrium, so the one with equilibrium vacancies counts from the pair, and equals the migration barrier. Clusters aren't allowed for. A guest that prefers another sort of site has to pay that difference too. A removed host atom goes to a reservoir at either of two limits. Each is where the host meets that pure element (hexagonal close-packed Ru; diamond-cubic Si) or, if that comes first, where the other element's vacancies cost nothing. Each method has its own limits, which are named as in r²SCAN. These are outer bounds, which ignore antisites, the host's other compounds and any that the guest would form. A relaxation volume is by how much the defect would swell a free crystal, and directions are on the conventional cell's three axes.", "known_errors": "Against measurements, the main method's activation energies with equilibrium vacancies, taken at a pure element's chemical potential or midway between the two and not at these records' narrower limits, were 51% off on average (2.25 eV, and at worst 101% too high, for Mo in MoSi₂) for 10 cases in TiC, ZrC, NbC, NiAl, MoSi₂, TiSi₂, CoSi₂ and TiN, and 9 were too high. That misses our mark for the values. The other functionals erred alike. The cell's size and the search's limits explain a part. The rest, which wasn't tested, is probably that real samples are off stoichiometry, and diffuse by clusters of defects or along boundaries. So diffusion in a real film may be many decades faster. The barrier wasn't checked apart from the other terms. In tests, a final mesh 1.6 times as dense moved 9 barriers by 0.01 eV on average (0.4% of their size, and 0.03 eV at most), and 21 vacancies' formation energies by 0.03 eV on average (1.4% of their size, and 0.13 eV at most). Cells of twice the size moved 14 barriers by 0.09 eV on average (3.0% of their size, and 0.39 eV at most), and 12 vacancies' formation energies by 0.07 eV on average (2.3% of their size, and 0.29 eV at most). VASP in our DFT code's place moved 7 barriers by 0.01 eV on average (0.3% of their size, and 0.02 eV at most), and 4 vacancies' formation energies by 0.01 eV on average (0.3% of their size, and 0.02 eV at most). The search can miss a lower path or form. Of 53 routes that a test searched again, twice as hard and with other potentials, 4 ended with a saddle or a resting form over 0.1 eV lower, and 2 with one that much higher, by up to 23% of the barrier. Binding energies are less sure in proportion. The denser mesh moved 7 of them by 0.03 eV on average (9% of their size, and 0.06 eV at most), and the larger cells moved 10 by 0.04 eV (10%, and 0.14 eV at most).", "doubts": ["Some of these results are doubtful; see the notes after them."], "host": {"name": "CsCl-type RuSi", "structure": "CsCl type", "space_group": "Pm-3m (221)", "r²SCAN lattice constants, Å": [2.914, 2.914, 2.914], "r²SCAN bulk modulus, GPa": 279, "supercell": "108 sites, at least 12.36 Å from their images", "formation energy, eV per atom": {"r²SCAN": -0.65, "PBEsol": -0.71, "RPBE": -0.6, "optB86b-vdW": -0.59}, "r²SCAN mean Bader charges, e": {"Ru": -0.78, "Si": 0.78}, "r²SCAN chemical potentials, in eV from the pure elements'": {"Si-rich": {"Ru": -1.3, "Si": 0.0}}}, "values": {"migration barrier, eV": {"r²SCAN": 3.99, "PBEsol": 3.82, "RPBE": 3.43, "optB86b-vdW": 3.6}, "vacancy's formation energy, eV": {"against pure Ru": {"r²SCAN": 1.98, "PBEsol": 2.03, "RPBE": 1.86, "optB86b-vdW": 1.89}, "Ru-rich (where Si vacancies cost nothing)": {"PBEsol": 1.52, "RPBE": 1.13, "optB86b-vdW": 1.31}, "Si-rich": {"r²SCAN": 0.68, "PBEsol": 0.6, "RPBE": 0.66, "optB86b-vdW": 0.71}}, "activation energy with equilibrium vacancies, eV": {"Ru-rich (where Si vacancies cost nothing)": {"r²SCAN": 4.82, "PBEsol": 5.24, "RPBE": 4.46, "optB86b-vdW": 4.81}, "Si-rich": {"r²SCAN": 4.55, "PBEsol": 4.32, "RPBE": 3.99, "optB86b-vdW": 4.21}}, "binding energy of the lowest pair, eV": {"r²SCAN": 0.12, "PBEsol": 0.11, "RPBE": 0.09, "optB86b-vdW": 0.1}, "activation energy at a fixed concentration of vacancies, eV": {"r²SCAN": 3.87, "PBEsol": 3.72, "RPBE": 3.33, "optB86b-vdW": 3.5}, "r²SCAN binding energy of a pair 5.05 Å apart, partly with the quicker settings, eV": -0.1, "the path's highest hop that moves the guest": {"in which": "an atom of Si moves 2.31 Å and the guest moves 2.29 Å", "its top over the lowest pair, eV": {"r²SCAN": 1.76, "PBEsol": 1.76, "RPBE": 1.63, "optB86b-vdW": 1.71}}, "directions": "That barrier is for travel in all three dimensions."}, "rates": {"about": "Each is log₁₀ of a rate in s⁻¹, as ν exp(−E/kT) with that functional's energy. ν is 4.4 THz, the frequency in a sine-shaped well of the limiting hop's r²SCAN height, length and mass. That leaves out the entropy and the number of equivalent hops, which can add two or more decades, and an error of 0.1 eV is 0.75 decades at 400 °C.", "one pair's passages over the highest saddle": {"100 °C": {"r²SCAN": -41.2, "PBEsol": -39.0, "RPBE": -33.7, "optB86b-vdW": -36.0}, "400 °C": {"r²SCAN": -17.2, "PBEsol": -16.0, "RPBE": -13.0, "optB86b-vdW": -14.3}, "800 °C": {"r²SCAN": -6.1, "PBEsol": -5.3, "RPBE": -3.5, "optB86b-vdW": -4.3}}}, "the lowest form, in r²SCAN": {"form": "The guest is on a site of Ru, 0.04 Å from its centre. Empty site: Ru (4.1 Å from the guest).", "guest's nearest atoms' distances, Å": {"Si": [2.5, 2.5, 2.51, 2.51, 2.52, 2.52, 2.54, 2.54], "Ru": [2.88, 2.88, 2.89, 2.9, 2.93, 2.93]}, "guest's Bader charge, e": 0.83, "guest's Bader volume, Å³": 2.7, "guest's moment, μB": 0.0, "relaxation volume, Å³": -6.3, "atoms around the guest (x y z from it, Å)": "Si 1.42 1.45 -1.47; Si 1.42 -1.45 -1.47; Si -1.47 1.45 1.41; Si -1.47 -1.45 1.41; Si 1.50 -1.36 1.50; Si 1.50 1.36 1.50; Si -1.48 1.44 -1.48; Si -1.48 -1.44 -1.48; Ru -0.03 2.88 -0.03; Ru -0.03 -2.88 -0.03; Ru 2.89 0.00 -0.06; Ru -0.05 0.00 2.90; Ru -2.93 0.00 -0.03; Ru -0.03 0.00 -2.93"}, "the highest saddle, in r²SCAN": {"on a hop in which": "an atom of Ru moves 2.92 Å", "that atom's nearest atoms' distances, Å": {"Si": [2.29, 2.29, 2.3, 2.3]}, "guest's nearest atoms' distances, Å": {"Si": [2.52, 2.52, 2.52, 2.52, 2.53, 2.53, 2.58, 2.58], "Ru": [2.82, 2.91, 2.91, 2.91, 2.92, 3.25]}, "guest's Bader charge, e": 0.84, "guest's Bader volume, Å³": 2.8, "guest's moment, μB": 0.0, "relaxation volume, Å³": 3.3, "atoms around the guest (x y z from it, Å)": "Si 1.46 -1.60 1.27; Si 1.46 1.61 1.27; Si 1.45 -1.44 -1.47; Si 1.45 1.44 -1.47; Si -1.44 -1.45 -1.48; Si -1.44 1.46 -1.48; Si -1.49 -1.49 1.48; Si -1.49 1.49 1.48; Ru -2.82 0.00 0.02; Ru 2.91 0.00 0.03; Ru 0.00 -2.91 -0.03; Ru 0.00 2.91 -0.03; Ru 0.02 0.00 -2.92; Ru 1.43 0.00 2.92"}, "path": {"about": "Energies here are r²SCAN's with the quicker settings, over form A, which is the lowest with the final ones. These hops can be repeated without end, and each round advances the guest by 2.91 Å along [0 0 1] on average.", "forms": {"A": {"energy, eV": 0.0, "form": "The guest is on a site of Ru, 0.04 Å from its centre. Empty site: Ru (4.1 Å from the guest)."}, "B": {"energy, eV": 0.65, "form": "The guest is on a site of Ru, 0.12 Å from its centre. Empty site: Ru (3.0 Å from the guest)."}, "C": {"energy, eV": 1.38, "form": "The guest is on a site of Si, 0.2 Å from its centre. Empty or shared site: Ru (2.3 Å from the guest). An atom of Si (2.5 Å from the guest) stands on a site of Ru."}}, "hops": [{"from": "A", "to": "B", "in which": "an atom of Ru moves 2.92 Å"}, {"from": "B", "to": "A", "in which": "an atom of Ru moves 2.92 Å"}, {"from": "A", "to": "C", "in which": "an atom of Si moves 2.31 Å and the guest moves 2.29 Å", "top, eV": 1.68}, {"from": "C", "to": "C", "in which": "an atom of Si moves 2.17 Å and an atom of Si moves 2.17 Å", "top, eV": 1.67}, {"from": "C", "to": "A", "in which": "an atom of Si moves 2.31 Å and the guest moves 2.29 Å", "top, eV": 1.68}]}, "notes_on_the_results": {"doubts": ["A host atom's hop limits the path, and atoms can take wrong sites well under its top. Cycles with two host atoms on wrong sites weren't tried, so the barrier is an upper bound."]}, "run_times": ["r²SCAN relaxation of the perfect supercell, in our DFT code (108 atoms): 90 s on 16 vCPUs (Intel Xeon).", "r²SCAN single points at the full cutoff, on the fine mesh with a search for lower electronic states, and on the coarse mesh, in our DFT code, 7 runs (107 to 108 atoms): 40 to 54 s each on one H100.", "single points in PBEsol, RPBE, optB86b-vdW, in our DFT code, 4 runs (107 to 108 atoms): 10 to 20 s each on one H100.", "relaxations of a reference crystal or molecule in each functional, in our DFT code, 8 runs (2 to 8 atoms): 6 to 16 s each on 8 vCPUs (AMD EPYC, Intel Xeon).", "a search for forms and paths with the learned potential PET-OMat-S 1.0, which only proposes structures (107 atoms): 232 s on 8 vCPUs (AMD EPYC).", "a stretch of the search for the lowest path, which is many r²SCAN relaxations and elastic bands, in our DFT code (107 atoms): 84 s on one H100.", "a search for single sites' forms with the learned potential PET-OMat-S 1.0, which only proposes structures, 2 runs (107 to 108 atoms): 45 to 286 s each on 4 vCPUs (Intel Xeon).", "r²SCAN relaxations of one site, in our DFT code, 2 runs (107 to 108 atoms): 37 to 50 s each on 8 vCPUs (AMD EPYC, AMD EPYC 9755)."]}